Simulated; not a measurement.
{"formula": "YHfPt", "space_group": "P4/nmm", "property": "electric field gradients and quadrupole couplings", "method": {"name": "r²SCAN", "program": "dft", "known_error": "These runs use's own PAW data, which differ from the ground state's."}, "notes": ["The gradients are for atoms at rest. Vzz is the tensor's principal value of largest size. A coupling is the size of eQVzz/h, for the isotope's tabulated quadrupole moment Q (Stone, IAEA, INDC(NDS)-0833, 2021).", "Spin–orbit coupling is left out, which can move the gradients at and beside Hf and Pt. In our tests it moved some heavy elements' by next to nothing, and Bi's in Bi₂Se₃ by over half.", "We haven't compared a gradient at Pt with measurement, so the known error doesn't cover it."], "caution": "Some of these results are doubtful; see the notes after them.", "structure": {"origin_choice": 2, "cell": {"a": 4.597, "c": 6.754}, "sites": [["Y", "2c", 0.25, 0.25, 0.3723], ["Hf", "2a", 0.75, 0.25, 0], ["Pt", "2c", 0.25, 0.25, 0.793]], "relaxed_in": "r²SCAN", "starting_structure": "a calculated one from the Alexandria database"}, "values": {"sites": {"Y": {"Vzz_1e21_V_per_m2": -2.66, "asymmetry": 0.0}, "Hf": {"Vzz_1e21_V_per_m2": 6.23, "asymmetry": 0.0, "isotope": "177Hf", "quadrupole_coupling_size_MHz": 508, "highest_NQR_line_MHz": 109}, "Pt": {"Vzz_1e21_V_per_m2": 0.77, "asymmetry": 0.0, "Vzz_axis": "along c (towards a neighbouring Y)"}}}, "ground_state": {"method": "r²SCAN", "program": "dft", "energy_above_hull_meV_per_atom": 36, "magnetic_order": "none"}, "notes_on_the_results": {"notes": ["At Pt, a coarser mesh of k-points changes the gradient by 14%.", "By Löwdin's projections in the DFT code, Pt's d orbitals hold 8.82 electrons, and dxy + dx²−y² − (dxz + dyz)/2 − dz² is −0.08, with z along the axis of Vzz. These counts move charge from anions to cations, so they compare only between sites with like neighbours, and to about 0.03 electron. A positive imbalance makes Vzz more positive, but uneven p orbitals, which aren't counted, often outweigh it.", "The gradient at Pt is what is left of large parts that cancel.", "At Y and Hf, a coarser mesh of k-points may change the gradient by up to a quarter, or by 0.04 × 10²¹ V/m² where it is small.", "The remaining notes are on the crystal's structure and ground state.", "The crystal lies 36 meV per atom above another structure of this formula, one built by analogy with a form of YPtAl, in space group Pnma."]}, "run_times": {"this_property": ["r²SCAN single point with electric field gradients (6 atoms, 2,704 k-points): 2.6 min on 4 vCPUs (Intel Xeon).", "r²SCAN single point with electric field gradients on a coarser k-mesh as a check (6 atoms, 1,280 k-points): 37 s on 4 vCPUs (Intel Xeon).", "r²SCAN single point (6 atoms, 640 k-points): 22 s on 4 vCPUs (AMD EPYC).", "Together these used 14 vCPU-minutes."]}}